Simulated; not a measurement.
{"formula": "GdRuGa3", "space_group": "Pm-3m", "property": "relaxed structure and formation energy", "method": {"name": "r²SCAN", "program": "dft", "known_error": "On alloys and other crystals with few anions or none in our tests, it missed measured formation enthalpies by 0.05 eV per atom and volumes by 1.5% on average. Its competing phases and elements may have used any of our builds. Put on one zero, their energies agreed within 0.13 meV per atom in nine of ten, but about one magnetic run in fifty ended in another state."}, "notes": ["A learned potential took the relaxation's first steps, and DFT finished it. No distortion of lower symmetry was looked for, except any that an order of spins or orbitals brings, so the crystal may be unstable against one.", "The hull is built from a list of measured and predicted phases of these elements, in the same method. Most of those were relaxed by a learned potential and then loosely by DFT, which in a few left the potential's cell as it was.", "In our tests the cohesive energies of 22 transition metals missed by 0.4 eV per atom on average, and a compound carries its elements' errors in proportion.", "The states at the Fermi level are averaged over about 0.1 eV.", "A label such as Ga1 counts that element's sites, in the structure's order.", "The formation energy is relative to ferromagnetic hcp Gd, hcp Ru and α-Ga.", "Our list of phases has no other structure of this formula, so none was compared.", "A non-collinear magnetic order, of which none was calculated, may be lower.", "r²SCAN can choose the wrong magnetic order in a metal."], "caution": "Some of these results are doubtful; see the notes after them.", "values": {"formation_energy_eV_per_atom": -0.603, "energy_above_hull_meV_per_atom": 17, "cohesive_energy_eV_per_atom": 4.37, "band_gap_eV": 0.0, "states_at_fermi_level_per_eV_per_atom": 0.36, "unenhanced_sommerfeld_coefficient_mJ_per_K2_per_mol_of_atoms": 0.84, "density_g_per_cm3": 8.82, "volume_Å3_per_atom": 17.6, "magnetic_order": "ferrimagnetic", "kind_of_order_is_decided_in_this_method": false, "net_moment_μB_per_formula_unit": 2.33, "dimensions_of_bonding": 3, "is_polar": false, "nearest_neighbours_Å": {"Ru–Ga": 2.66, "Gd–Ga": 2.97}, "neighbours": {"Gd": "10 Ga (8 at 2.97 and 2 at 3.21 Å) and 4 Ru at 3.21 Å", "Ru": "8 Ga at 2.66 Å and 4 Gd at 3.21 Å [cuboctahedron]", "Ga1": "6 Gd at 3.21 Å and 8 Ga at 3.25 Å", "Ga2": "3 Ru at 2.66 Å, 4 Ga (3 at 2.66 and 1 at 3.25 Å) and 3 Gd at 2.97 Å"}, "lowest_mixture_of_other_formulas": [{"formula": "Gd2Ru5Ga9", "space_group": "I4/mmm", "share_of_atoms": 0.64, "formation_energy_eV_per_atom": -0.552, "structure_is_by_analogy": true}, {"formula": "GdGa2", "space_group": "P6/mmm", "share_of_atoms": 0.36, "formation_energy_eV_per_atom": -0.743, "structure_is_from": "the Materials Project"}], "energy_above_that_mixture_meV_per_atom": 17}, "structure": {"cell": {"a": 6.415}, "sites": [["Gd", "3c", 0, 0.5, 0.5], ["Ru", "3d", 0.5, 0, 0], ["Ga", "1b", 0.5, 0.5, 0.5], ["Ga", "8g", 0.2076, 0.2076, 0.2076]], "relaxed_in": "r²SCAN", "before_relaxation": {"source": "a calculated one from the Materials Project", "space_group": "Pm-3m", "cell": {"a": 6.417}, "sites": [["Gd", "3c", 0, 0.5, 0.5], ["Ru", "3d", 0.5, 0, 0], ["Ga", "1b", 0.5, 0.5, 0.5], ["Ga", "8g", 0.2073, 0.2073, 0.2073]]}}, "notes_on_the_results": {"notes": ["The relaxed crystal is itself among the listed phases, one from the Materials Project, and the Materials Project or the COD lists a sample in its space group.", "The magnetic order is undecided, since the lowest states are too close to rank with confidence."]}, "run_times": {"relaxation_and_ground_state": ["r²SCAN single point, 2 runs (15 atoms, spin-polarised): 21 s (32 k-points) and 23 s (256 k-points, light settings) on 4 vCPUs (AMD EPYC).", "r²SCAN single point, 6 runs (spin-polarised): from 13 s (15 atoms, 256 k-points, light settings) to 35 s (30 atoms, 128 k-points, light settings) on 16 vCPUs (AMD EPYC), summing to 2.1 min.", "r²SCAN relaxation, 3 runs (15 atoms, spin-polarised, 4 steps): from 12 s (128 k-points) to 23 s (500 k-points) on 16 vCPUs (AMD EPYC), summing to 57 s.", "r²SCAN single point with band energies (15 atoms, 500 k-points, bands at 90 k-points, spin-polarised): 38 s on 16 vCPUs (AMD EPYC).", "Together these used 62 vCPU-minutes."]}}